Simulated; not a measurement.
{"formula": "Sr3ScP3", "space_group": "P2_1/c", "property": "refractive index and optical absorption", "method": {"name": "r²SCAN+rVV10 by independent particles, moved to HSE06's gap, without excitons, local fields, phonons or spin–orbit coupling", "program": "dft", "known_error": "In our tests on 54 crystals with direct gaps over 1.2 eV, it missed the refractive index measured below the gap by 3% on average, while Abbe numbers were about a quarter too high, and absorption near the edge was often only half the measured."}, "notes": ["The onsets share the error of HSE06's gap. In our tests on 150 semiconductors to which it gave 1 to 4 eV, HSE06 missed the measured gap by 0.3 eV on average, and was up to about 1 eV too narrow in ionic ones.", "Coordinates of k are in the reciprocal axes of the conventional cell.", "The remaining notes are on the crystal's structure and ground state.", "The gap in r²SCAN+rVV10 is typically 20 to 30% too narrow, by our tests."], "caution": "The crystal's structure or ground state is in some doubt; see the notes after the results.", "values": {"refractive_index_at_long_wavelengths": 2.59, "electronic_permittivity": 6.72, "refractive_index_at_589_nm": 2.99, "refractive_index_at_589_nm_by_polarisation": {"at 28° from c": 2.89, "along b": 3.03, "at 35° from a": 3.05}, "birefringence_at_long_wavelengths": 0.085, "birefringence_at_589_nm": 0.163, "abbe_number": null, "onset_of_direct_absorption_at_1_per_μm_eV": 2.36, "onset_above_band_gap_eV": 0.02, "onset_of_direct_absorption_at_10_per_μm_eV": 2.61, "direct_absorption_at_589_nm_per_μm": 0, "efficiency_of_an_ideal_solar_cell_0.5_μm_thick_by_direct_absorption_percent": 14.9}, "structure": {"cell": {"a": 8.717, "b": 7.664, "c": 12.157, "beta": 96.72}, "sites": [["Sr", "4e", 0.0901, 0.1666, 0.1269], ["Sr", "4e", 0.3125, 0.7356, 0.79], ["Sr", "4e", 0.4008, 0.2336, 0.9201], ["Sc", "4e", 0.1716, 0.5882, 0.0486], ["P", "4e", 0.0842, 0.0584, 0.3644], ["P", "4e", 0.2584, 0.6068, 0.5131], ["P", "4e", 0.3805, 0.0766, 0.6636]], "relaxed_in": "r²SCAN+rVV10", "starting_structure": "a calculated one from the Alexandria database"}, "ground_state": {"method": "r²SCAN+rVV10", "program": "dft", "energy_above_hull_meV_per_atom": 33, "magnetic_order": "none"}, "notes_on_the_results": {"notes": ["Every transition is moved up by 0.46 eV, which makes the least direct gap 2.36 eV, as in HSE06. That is also its band gap, to within 0.02 eV.", "The transition across r²SCAN+rVV10's least direct gap, at a point near k = (0.02, 0.45, −0.04), is weak: its Kane energy 2|p|²/m is 0.27 eV, as a mean over polarisations. That is summed over the 2 transitions within about 0.03 eV of the lowest. The first transition at that point whose mean Kane energy is 1 eV or more lies 0.41 eV higher.", "Some polarisation reaches 1 per μm at 2.36 eV, and at 2.49 eV all of them do, a spread of 0.13 eV. The first polarisation lies along b and the last at 19° from c, 90° apart.", "Up to 9 eV, the mean ε₂, smoothed by 0.1 eV, has peaks of 9.1 at 3.8 eV and 8.1 at 5.3 eV.", "The mean index rises by 0.5857 from 656 to 486 nm, for an Abbe number of 3.4, which doesn't count, since the crystal absorbs at or near those wavelengths.", "Sunlight (AM1.5G) offers 8.2 mA/cm² above the band gap of 2.35 eV, of which a film 500 nm thick on a mirror, with no reflection at its front, absorbs 7.9. With only the radiative loss of a perfect absorber with that gap, a film's efficiency would be 14.9%.", "The remaining notes are on the crystal's structure and ground state.", "The crystal lies 33 meV per atom above another structure of this formula, one built by analogy with a form of Sr₃InP₃, in space group Pnma."]}, "run_times": {"this_property": ["HSE06 single point with band energies (28 atoms, 12 k-points, bands at 8 k-points): 24 s on 32 vCPUs (AMD EPYC).", "r²SCAN+rVV10 single point with independent-particle optics (28 atoms, 24 k-points, 12-point k-mesh for the optics, 334 bands, k·p interpolation between the k-points): 61 s on 16 vCPUs (AMD EPYC).", "r²SCAN+rVV10 single point with independent-particle optics (28 atoms, 24 k-points, 1 k-point for the optics, 132 empty bands): 30 s on 16 vCPUs (AMD EPYC).", "Together these used 37 vCPU-minutes."]}}